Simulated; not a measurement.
{"formula": "CeBr2F", "space_group": "R3m", "property": "effective masses", "method": {"name": "r²SCAN+rVV10 without spin–orbit coupling or phonons, as the bare bands' conductivity masses, averaged over each edge's carriers at 300 K", "program": "The DFT code and BoltzTraP2 26.3.1"}, "notes": ["A carrier's mass is the harmonic mean over directions.", "The distance to the next band is the least at one k-point, among the states within 0.1 eV of the edge.", "The masses are averaged over magnetic domains.", "A density-of-states mass is that of one band with both spins which would hold as many carriers.", "The moments are held in their order, which a real crystal may have lost at 300 K. Another order, even of nearly the same energy, can halve or double a heavy mass.", "Values are capped at 50 mₑ. A heavier mass is only rough, and the interpolation's noise can make it far too light.", "Coordinates of k are in the reciprocal axes of the conventional cell.", "The remaining notes are on the crystal's structure and ground state.", "r²SCAN leaves the 4f electron of trivalent Ce at the Fermi level, which can make an insulator a metal. A partly filled 4f shell has several states in r²SCAN, and a calculation can end in one that is up to 0.1 eV per atom above the lowest.", "r²SCAN+rVV10 can choose the wrong magnetic order, or give one to a crystal that really has none."], "caution": "Some of these results are doubtful; see the notes after them.", "values": {"electron_mass_mₑ": 48, "electron_masses_by_direction_mₑ": {"in the ab plane": 33, "along c": "over 50"}, "electron_density_of_states_mass_mₑ": 21, "effective_density_of_conduction_states_at_300_K_per_cm3": 2.4e+21, "conduction_bottom_at": "zone-boundary point k = (0, 0.5, 1)", "distance_to_the_next_conduction_band_of_its_spin_eV": 0.02, "distance_to_the_conduction_bottom_of_the_other_spin_eV": 0.87, "hole_mass_mₑ": "over 50", "hole_masses_by_direction_mₑ": {"in the ab plane": "over 50", "along c": "over 50"}, "hole_density_of_states_mass_mₑ": 20, "effective_density_of_valence_states_at_300_K_per_cm3": 2.3e+21, "valence_top_at": "zone-boundary point k = (0.5, 0, 0.5)", "distance_to_the_next_valence_band_of_its_spin_eV": 1.8, "distance_to_the_valence_top_of_the_other_spin_eV": 1.85}, "structure": {"cell": {"a": 4.159, "c": 20.989}, "sites": [["Ce", "3a", 0, 0, 0], ["Br", "3a", 0, 0, 0.2401], ["Br", "3a", 0, 0, 0.4265], ["F", "3a", 0, 0, 0.6666]], "relaxed_in": "r²SCAN+rVV10", "starting_structure": "a calculated one from the Alexandria database"}, "ground_state": {"method": "r²SCAN+rVV10", "program": "dft", "energy_above_hull_meV_per_atom": 0, "magnetic_order": "ferromagnetic", "kind_of_order_is_decided_in_this_method": false}, "notes_on_the_results": {"notes": ["Electrons, whose edge lies at the zone-boundary point k = (0, 0.5, 1): 32.6 mₑ in the ab plane and 1000 along c, with a harmonic mean of 48.1. Their density-of-states mass, that of one band with both spins which would hold as many carriers as all their valleys do, is 20.7 mₑ. At the edge's own wavevector, the next band of its spin lies 0.15 eV higher. Among the states within 0.1 eV of the edge, that vertical distance falls to about 0.02 eV. The other spin's edge lies about 0.87 eV higher.", "The valence band comes within 0.02 eV of its top at the zone-boundary point k = (0, 0.5, 1) too.", "Holes, whose edge lies at the zone-boundary point k = (0.5, 0, 0.5): 67 mₑ in the ab plane and 3000 along c, with a harmonic mean of 100. Their band comes within 0.02 eV of that edge at the zone-boundary point k = (0, 0.5, 1), where the gap counts as direct. Their density-of-states mass, that of one band with both spins which would hold as many carriers as all their valleys do, is 20.4 mₑ. At the edge's own wavevector, the next band of its spin lies 2.46 eV lower. Among the states within 0.1 eV of the edge, that vertical distance falls to about 1.80 eV. The other spin's edge lies about 1.85 eV lower.", "HSE06 puts the conduction bottom at zone-boundary point k = (0, 0, 1.5), so the electrons' masses may differ from these.", "The gap of these bands, 0.91 eV, is well under HSE06's, 4.26, so their edges may be other states than the real ones, or have other shapes.", "The conduction band may be cerium's 4f, which r²SCAN misplaces.", "The remaining notes are on the crystal's structure and ground state.", "The crystal's relaxation began in space group Cm with 4 atoms in the primitive cell, and ended within 0.03 Å of the higher symmetry of space group R3m.", "The magnetic order is undecided, since the lowest states are too close to rank with confidence.", "The gap depends on the order: in r²SCAN+rVV10 and on the same k-points, another state, with opposed spins and no net moment, has a gap that is 0.07 eV wider.", "Beside the open 4f shell of trivalent Ce, the gap in r²SCAN+rVV10 usually opens at the 4f levels, and one of this size was typically a third of HSE06's in our tests."], "on_the_method": {"known_error": "We have no test on magnets or on bands as narrow as its electrons' and holes', whose masses depend strongly on the functional, and whose real carriers often hop as small polarons."}}, "run_times": {"this_property": ["r²SCAN+rVV10 single point with band energies, 3 runs (4 atoms, 375 k-points, spin-polarised): from 30 s (bands at 320 k-points) to 85 s (bands at 141 k-points) on 16 vCPUs, summing to 2.7 min.", "r²SCAN+rVV10 single point with band energies, 2 runs (4 atoms, 375 k-points, spin-polarised): 2.3 min (bands at 1 k-point) and 2.3 min (bands at 32 k-points) on 4 vCPUs (Intel Xeon).", "BoltzTraP2, band interpolation and Boltzmann transport (4 atoms, 4 bands, 141 irreducible k-points): 5 s on 4 vCPUs (AMD EPYC).", "Together these used 63 vCPU-minutes."]}}